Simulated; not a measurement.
{"material": "amorphous SiO₂/largely crystalline HfO₂ with an oxide layer of 50% Gd and 50% P", "family": "dipole layers between amorphous silica and largely crystalline hafnia", "design": {"dopant": "P", "codopant": "Gd", "share": 50}, "added_cations_1e14_per_cm2": {"Gd": 3.63, "P": 3.63}, "method": "Learned potentials made this structure. NEP89 quenched the two films, and PET-MAD relaxed them, and then, with every mass set to 25 u, melted the middle of the stack at 5000 K, held it at 3200 K for 4.5 ps, cooled it to 1400 K in 9 ps and then to 100 K, and relaxed it. r²SCAN in VASP at 420 eV (PAW, Γ point, dipole correction) then relaxed it for up to 12 steps, towards 0.12 eV/Å. Atoms tagged 0 stayed where the potentials put them, and those tagged 2 moved as one body. A threshold shift is the vacuum step of a blank, which is the same stack with a layer of HfO₂, less this stack's. The learned potential is poor for open 4f shells, so it melted Y in place of Gd, and only the DFT relaxation tells the two apart. There Gd is trivalent, with its 4f electrons held in the core, so their levels are left out of the gap. In trials with P alone, no chain of bonds joined the silica to the hafnia in 3 of 16 cells. The shift of such a cell is that of two separate faces with the oxide between them, and not of a bonded gate stack. Our DFT code has no PAW file of Eu, Gd or Yb with 4f in the core, so VASP calculated these cells. The undoped ones are our DFT code's.", "check_against_measurements": "This method missed its check: for six elements, differences between mean shifts were 0.32 V off, where 0.25 was allowed and predicting no change gives 0.44. That supports a large change's direction, and not its size. The other quantities are unchecked. Measured with Gd alone, in other stacks: about −0.35 V from a cap of unknown dose, though +0.11 V without the gate's silicon overlayer (Caraveo-Frescas et al., Applied Physics Letters, 2012). No measured shift was compared for P.", "limits": "There is no silicon channel, gate metal or fixed charge, and the layer was put at the interface by hand. The potentials have no explicit long-range electrostatics. PET-MAD's energies favour large dipoles more than r²SCAN's do, so it probably exaggerates differences between layers. The slab's free faces can set its gap. The melt's height is fixed by an assumed volume for each oxide, which the added thickness mostly repeats.", "note": "This is one small glass. Its step scatters from glass to glass by 0.6 to 1.2 V, depending on the layer, so only the mean of many is a prediction. A state's shares are of its weight inside VASP's PAW spheres, and another division would give other shares.", "zero_of_the_shifts": "The blank only adds HfO₂ to HfO₂, which should shift nothing, yet its vacuum step lies 0.26 ± 0.05 V from that of the stack with no layer, for an unknown cause. So the zero of these shifts is unsure by about that much, and those from the blank were mostly more negative than the measured ones.", "threshold_shift_of_all_cells_V": {"mean": -0.364, "standard_error": 0.089, "cells": 127, "mean_from_the_stack_with_no_layer": -0.092}, "r2SCAN": {"vacuum_step_hafnia_less_silica_eV": -1.396, "slab_gap_eV": 4.205, "highest_filled_state_shares": {"O": 0.92, "Si": 0.0, "Hf": 0.0, "Gd": 0.08, "P": 0.0}, "lowest_empty_state_shares": {"O": 0.15, "Si": 0.0, "Hf": 0.85, "Gd": 0.0, "P": 0.0}, "threshold_shift_V": 0.431, "largest_force_left_eV_per_angstrom": 0.491, "dopants": {"Gd": {"effective_coordination_number": 4.74, "oxygen_bond_angstrom": 2.278, "share_of_its_oxygens_on_Si": 0.31, "share_of_its_oxygens_on_Hf": 0.38}, "P": {"effective_coordination_number": 3.93, "oxygen_bond_angstrom": 1.536, "share_of_its_oxygens_on_Si": 0.0, "share_of_its_oxygens_on_Hf": 0.53}}, "Si_O_Si_bridges": 45, "oxygens_on_one_Si": 6, "O_O_bonds": 0}, "HSE06_on_that_structure": {"slab_gap_eV": 5.272}, "structure_from_the_learned_potentials": {"cell_angstrom": [10.5, 10.5, 30.0], "elements": "O Si Si Si O O O Si O O O O O O O Si O O Si Si O O Si O O Si O O Si O Si O Si O Si O O O Si O O O O O Si Si O O O Si O O O O Si O O Si O O O O O Si O Si O Si Si Si O O O O Hf O O O Hf Hf O Hf O Hf Hf O O Hf O O O O Hf O O O O Hf Hf O O O Hf O O Hf O O O O Hf O Hf Hf O O Hf Hf Hf O O O O O O O O O Hf O O Hf Hf Hf Hf O O O O Hf O O O O O O O O Gd O P P O O P O Gd P O O O O Gd O Gd O O O", "tags": "000101011001010100111011011100010111100000010000100101010111101011000101121212111112222212121112122222221121222112121211212212111121221211222111111111111111111111111111", "positions_angstrom": [[7.743, 0.365, 5.648], [9.655, 6.299, 8.267], [7.18, 1.645, 6.524], [9.536, 7.318, 11.036], [1.966, 5.513, 5.851], [2.598, 4.069, 9.717], [10.245, 7.582, 7.482], [3.104, 9.479, 10.199], [1.028, 0.691, 11.326], [6.762, 8.245, 5.454], [7.498, 1.3, 8.102], [5.411, 0.626, 13.893], [8.402, 5.485, 7.617], [9.287, 0.678, 10.256], [0.429, 5.288, 8.189], [3.967, 10.492, 14.271], [3.124, 0.401, 6.875], [3.268, 7.054, 7.613], [6.998, 1.172, 13.81], [1.604, 3.681, 10.922], [9.283, 6.223, 12.249], [9.973, 4.476, 5.897], [4.622, 7.121, 11.003], [5.66, 7.12, 12.198], [5.882, 6.712, 7.442], [1.81, 7.469, 11.835], [7.076, 10.0, 10.201], [9.018, 8.785, 11.477], [1.796, 0.036, 7.745], [5.55, 1.588, 6.324], [4.544, 6.226, 8.2], [2.274, 8.974, 11.531], [3.195, 3.532, 8.291], [8.954, 6.773, 9.647], [0.149, 5.648, 12.961], [7.182, 2.778, 13.699], [1.076, 7.002, 13.225], [1.057, 1.199, 8.639], [6.973, 10.341, 8.65], [4.412, 6.795, 5.315], [4.245, 4.676, 7.817], [9.366, 8.758, 5.463], [4.045, 2.17, 8.4], [4.882, 6.134, 9.77], [7.913, 9.271, 6.043], [8.308, 4.665, 6.22], [7.144, 5.593, 5.416], [2.264, 9.379, 8.79], [10.291, 4.834, 14.306], [2.872, 6.86, 6.035], [5.365, 10.351, 8.292], [4.398, 8.531, 10.22], [7.734, 9.245, 7.692], [3.489, 0.505, 10.609], [6.051, 6.814, 5.83], [0.267, 2.943, 10.34], [7.751, 3.126, 6.194], [8.326, 10.241, 11.205], [7.64, 0.715, 15.203], [3.216, 0.454, 15.667], [7.773, 0.425, 12.549], [1.903, 3.441, 7.279], [0.64, 7.277, 10.727], [0.908, 4.65, 6.756], [3.207, 6.634, 11.751], [2.527, 1.11, 11.784], [0.64, 10.018, 6.774], [0.274, 8.526, 6.283], [4.538, 0.976, 7.442], [0.244, 1.346, 10.069], [1.712, 7.989, 5.645], [3.911, 8.877, 14.488], [1.511, 0.564, 20.927], [2.301, 5.805, 22.864], [5.672, 0.418, 19.617], [10.274, 2.31, 22.657], [8.804, 8.588, 15.481], [2.302, 9.305, 22.867], [2.74, 2.365, 20.398], [4.349, 5.012, 20.794], [4.316, 3.402, 19.379], [7.945, 5.77, 20.619], [9.292, 7.239, 20.227], [3.767, 9.304, 24.264], [6.432, 0.561, 23.162], [7.547, 2.312, 22.865], [5.019, 5.81, 22.68], [6.432, 7.559, 23.163], [2.524, 2.717, 11.862], [5.062, 0.558, 24.637], [6.34, 4.393, 20.999], [7.878, 4.061, 24.681], [8.097, 9.15, 20.692], [4.593, 9.07, 19.746], [4.331, 6.488, 19.652], [7.544, 9.31, 22.868], [1.563, 7.027, 17.705], [3.767, 2.304, 24.264], [9.024, 2.309, 24.245], [10.316, 7.559, 24.612], [7.876, 0.562, 24.68], [10.273, 5.808, 22.657], [3.766, 5.804, 24.262], [5.019, 9.31, 22.681], [6.928, 5.788, 18.911], [0.467, 0.668, 19.115], [2.619, 7.554, 24.681], [9.812, 0.066, 16.997], [2.619, 4.054, 24.68], [5.063, 7.556, 24.638], [1.187, 0.554, 23.145], [2.57, 4.162, 21.173], [0.496, 7.849, 19.252], [1.187, 4.054, 23.142], [9.806, 9.772, 19.84], [2.619, 0.554, 24.685], [6.266, 3.93, 18.316], [9.024, 5.808, 24.245], [3.626, 1.705, 17.07], [0.604, 2.746, 20.061], [10.318, 4.056, 24.613], [4.423, 8.12, 17.202], [10.315, 0.559, 24.613], [5.063, 4.058, 24.639], [6.743, 2.088, 18.922], [5.02, 2.311, 22.682], [6.83, 7.51, 21.037], [7.616, 3.596, 16.812], [2.707, 8.224, 16.348], [1.661, 7.801, 20.926], [2.302, 2.303, 22.867], [5.663, 7.646, 18.627], [1.187, 7.555, 23.143], [9.023, 9.308, 24.245], [2.898, 9.432, 20.658], [7.546, 5.81, 22.866], [0.358, 4.35, 18.063], [7.008, 9.362, 19.017], [7.877, 7.559, 24.679], [6.432, 4.06, 23.163], [10.272, 9.309, 22.657], [2.784, 6.572, 15.369], [7.026, 0.34, 21.106], [3.995, 0.809, 20.689], [9.075, 4.209, 19.845], [1.038, 4.82, 11.896], [4.958, 5.272, 17.19], [5.012, 0.583, 17.721], [7.945, 4.43, 14.794], [4.894, 4.755, 14.724], [10.154, 3.47, 19.067], [9.952, 9.121, 16.474], [1.761, 9.5, 18.854], [0.787, 8.964, 15.776], [7.997, 7.23, 15.93], [2.899, 0.529, 13.209], [4.877, 6.926, 14.146], [4.412, 4.343, 16.099], [9.617, 2.168, 18.37], [5.134, 2.992, 16.535], [9.028, 6.137, 16.188], [2.217, 1.674, 18.467], [7.85, 1.347, 17.142], [9.749, 8.226, 17.674], [1.039, 5.433, 16.248], [2.928, 3.897, 16.251], [7.148, 6.701, 14.736], [7.065, 7.643, 17.021]]}, "structure_after_r2SCAN": {"cell_angstrom": [10.5, 10.5, 30.0], "elements": "O Si Si Si O O O Si O O O O O O O Si O O Si Si O O Si O O Si O O Si O Si O Si O Si O O O Si O O O O O Si Si O O O Si O O O O Si O O Si O O O O O Si O Si O Si Si Si O O O O Hf O O O Hf Hf O Hf O Hf Hf O O Hf O O O O Hf O O O O Hf Hf O O O Hf O O Hf O O O O Hf O Hf Hf O O Hf Hf Hf O O O O O O O O O Hf O O Hf Hf Hf Hf O O O O Hf O O O O O O O O Gd O P P O O P O Gd P O O O O Gd O Gd O O O", "tags": "000101011001010100111011011100010111100000010000100101010111101011000101121212111112222212121112122222221121222112121211212212111121221211222111111111111111111111111111", "positions_angstrom": [[7.743, 0.365, 5.648], [9.655, 6.299, 8.267], [7.18, 1.645, 6.524], [9.646, 7.296, 11.112], [1.966, 5.513, 5.851], [2.629, 4.079, 9.704], [10.245, 7.582, 7.482], [3.191, 9.473, 10.152], [1.182, 0.684, 11.352], [6.762, 8.245, 5.454], [7.498, 1.3, 8.102], [5.785, 1.158, 13.765], [8.402, 5.485, 7.617], [9.427, 0.592, 10.229], [0.429, 5.288, 8.189], [4.434, 10.889, 14.206], [3.124, 0.401, 6.875], [3.268, 7.054, 7.613], [7.433, 1.438, 13.764], [1.709, 3.665, 10.944], [9.504, 6.213, 12.375], [9.973, 4.476, 5.897], [4.73, 7.135, 10.958], [5.819, 7.26, 12.109], [5.882, 6.712, 7.442], [1.994, 7.508, 11.882], [7.146, 10.046, 10.21], [9.027, 8.736, 11.509], [1.796, 0.036, 7.745], [5.55, 1.588, 6.324], [4.544, 6.226, 8.2], [2.462, 9.007, 11.564], [3.195, 3.532, 8.291], [9.088, 6.707, 9.728], [0.429, 5.655, 13.005], [7.806, 3.01, 13.614], [1.362, 7.0, 13.325], [1.057, 1.199, 8.639], [6.973, 10.341, 8.65], [4.412, 6.795, 5.315], [4.245, 4.676, 7.817], [9.366, 8.758, 5.463], [4.045, 2.17, 8.4], [4.972, 6.104, 9.754], [7.913, 9.271, 6.043], [8.308, 4.665, 6.22], [7.144, 5.593, 5.416], [2.264, 9.379, 8.79], [10.709, 4.837, 14.356], [2.872, 6.86, 6.035], [5.365, 10.351, 8.292], [4.47, 8.507, 10.101], [7.734, 9.245, 7.692], [3.595, 0.502, 10.529], [6.051, 6.814, 5.83], [0.347, 2.919, 10.438], [7.751, 3.126, 6.194], [8.432, 10.23, 11.19], [8.005, 0.944, 15.176], [3.806, 0.979, 15.597], [8.032, 0.513, 12.531], [1.903, 3.441, 7.279], [0.75, 7.353, 10.853], [0.908, 4.65, 6.756], [3.33, 6.637, 11.682], [2.703, 1.105, 11.759], [0.64, 10.018, 6.774], [0.274, 8.526, 6.283], [4.538, 0.976, 7.442], [0.346, 1.329, 10.113], [1.712, 7.989, 5.645], [4.585, 9.323, 14.577], [2.435, 1.041, 20.83], [3.368, 6.288, 22.762], [6.56, 0.851, 19.547], [11.341, 2.792, 22.556], [9.63, 9.072, 15.406], [3.369, 9.788, 22.765], [3.65, 2.836, 20.336], [5.257, 5.475, 20.794], [5.245, 3.866, 19.405], [8.861, 6.24, 20.487], [10.208, 7.716, 20.158], [4.834, 9.787, 24.162], [7.499, 1.044, 23.06], [8.614, 2.795, 22.763], [6.086, 6.293, 22.578], [7.499, 8.042, 23.061], [2.67, 2.712, 11.844], [6.129, 1.041, 24.535], [7.299, 4.864, 20.892], [8.945, 4.544, 24.579], [9.005, 9.615, 20.562], [5.489, 9.5, 19.656], [5.297, 6.9, 19.612], [8.611, 9.793, 22.766], [2.319, 7.419, 17.656], [4.834, 2.786, 24.162], [10.091, 2.792, 24.143], [11.383, 8.042, 24.51], [8.943, 1.045, 24.578], [11.34, 6.291, 22.555], [4.833, 6.287, 24.16], [6.086, 9.792, 22.579], [7.85, 6.25, 18.8], [1.378, 1.152, 19.04], [3.686, 8.036, 24.579], [10.657, 0.552, 16.798], [3.686, 4.537, 24.578], [6.13, 8.038, 24.536], [2.254, 1.037, 23.043], [3.441, 4.638, 21.077], [1.369, 8.327, 19.179], [2.254, 4.537, 23.041], [10.727, 10.256, 19.769], [3.686, 1.036, 24.583], [7.135, 4.359, 18.327], [10.091, 6.291, 24.143], [4.451, 2.117, 16.967], [1.518, 3.214, 19.916], [11.385, 4.539, 24.511], [5.264, 8.48, 17.143], [11.382, 1.042, 24.511], [6.13, 4.54, 24.537], [7.598, 2.501, 18.856], [6.087, 2.794, 22.58], [7.779, 7.984, 20.944], [8.416, 3.987, 16.77], [3.486, 8.599, 16.4], [2.591, 8.289, 20.827], [3.369, 2.786, 22.765], [6.542, 8.073, 18.54], [2.254, 8.038, 23.041], [10.09, 9.791, 24.143], [3.794, 9.909, 20.527], [8.613, 6.292, 22.764], [1.176, 4.713, 17.873], [7.898, 9.831, 18.912], [8.944, 8.041, 24.577], [7.499, 4.543, 23.061], [11.339, 9.792, 22.556], [3.6, 6.987, 15.336], [7.974, 0.806, 21.005], [4.902, 1.253, 20.625], [9.992, 4.682, 19.74], [1.234, 4.87, 11.874], [5.765, 5.655, 17.216], [5.819, 1.01, 17.679], [8.448, 4.724, 14.708], [5.86, 5.205, 14.763], [11.018, 3.892, 18.94], [10.795, 9.583, 16.383], [2.65, 9.956, 18.733], [1.62, 9.326, 15.696], [8.835, 7.709, 15.818], [3.246, 0.569, 13.147], [5.661, 7.423, 14.198], [5.275, 4.74, 16.094], [10.443, 2.568, 18.337], [5.988, 3.392, 16.511], [9.897, 6.652, 16.038], [3.151, 2.11, 18.429], [8.617, 1.702, 17.022], [10.582, 8.762, 17.631], [1.754, 5.851, 16.062], [3.8, 4.273, 16.117], [7.951, 7.23, 14.644], [7.922, 8.066, 16.942]]}, "run_times": ["melt and quench of 2 cells with the learned potential PET-MAD, 64 runs (168 atoms): 2,026 to 5,715 s each on 4 vCPUs (AMD EPYC, Intel Xeon).", "r²SCAN relaxation in VASP, 127 runs (168 atoms): 1,042 to 12,945 s each on 16 vCPUs (AMD EPYC, Intel Xeon).", "HSE06 single point in VASP, 4 runs (168 atoms): 2,112 to 3,821 s each on 16 vCPUs (AMD EPYC)."]}